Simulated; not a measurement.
{"formula": "C6H4B2Cl6N2Se", "space_group": "C2/c", "property": "electric field gradients and quadrupole couplings", "method": {"name": "r²SCAN+rVV10", "program": "dft", "known_error": "In our tests on 74 crystals, 83 quadrupole couplings of various elements lay typically 10% from the measured ones, and within 25% four times in five, though small ones can be far off."}, "notes": ["The gradients are for atoms at rest. Vzz is the tensor's principal value of largest size. A coupling is the size of eQVzz/h, for the isotope's tabulated quadrupole moment Q (Stone, IAEA, INDC(NDS)-0833, 2021). A site's number counts its element's sites in the structure's order.", "Our tests had no ²H, and no ¹⁴N in a molecule. Where water or a CH₃, NH₃ or NH₄ group turns, a measured coupling is an average, and can be far smaller."], "caution": "Some of these results are doubtful; see the notes after them.", "values": {"sites": {"C1": {"Vzz_1e21_V_per_m2": 3.88, "asymmetry": 0.17}, "C2": {"Vzz_1e21_V_per_m2": -2.73, "asymmetry": 0.55}, "C3": {"Vzz_1e21_V_per_m2": 2.55, "asymmetry": 0.68}, "H1": {"Vzz_1e21_V_per_m2": 2.79, "asymmetry": 0.05, "isotope": "2H", "quadrupole_coupling_size_MHz": 0.193, "highest_NQR_line_MHz": 0.147}, "H2": {"Vzz_1e21_V_per_m2": 2.84, "asymmetry": 0.08, "isotope": "2H", "quadrupole_coupling_size_MHz": 0.196, "highest_NQR_line_MHz": 0.151}, "B": {"Vzz_1e21_V_per_m2": 0.26, "asymmetry": 0.45, "isotope": "11B", "quadrupole_coupling_size_MHz": 0.253, "highest_NQR_line_MHz": 0.131}, "N": {"Vzz_1e21_V_per_m2": 3.21, "asymmetry": 0.02, "isotope": "14N", "quadrupole_coupling_size_MHz": 1.59, "highest_NQR_line_MHz": 1.2}, "Se": {"Vzz_1e21_V_per_m2": -47.1, "asymmetry": 0.93}, "Cl1": {"Vzz_1e21_V_per_m2": 22.6, "asymmetry": 0.06, "Vzz_axis": "towards a neighbouring B", "isotope": "35Cl", "quadrupole_coupling_size_MHz": 44.6, "highest_NQR_line_MHz": 22.3}, "Cl2": {"Vzz_1e21_V_per_m2": 19.0, "asymmetry": 0.36, "Vzz_axis": "towards a neighbouring B", "isotope": "35Cl", "quadrupole_coupling_size_MHz": 37.5, "highest_NQR_line_MHz": 19.2}, "Cl3": {"Vzz_1e21_V_per_m2": 22.5, "asymmetry": 0.06, "Vzz_axis": "towards a neighbouring B", "isotope": "35Cl", "quadrupole_coupling_size_MHz": 44.5, "highest_NQR_line_MHz": 22.3}}}, "structure": {"cell": {"a": 14.785, "b": 11.491, "c": 9.764, "beta": 127.17}, "sites": [["C", "8f", 0.0392, 0.0078, 0.2305], ["C", "8f", 0.0399, 0.1988, 0.7308], ["C", "8f", 0.0791, 0.0932, 0.7105], ["H", "8f", 0.0681, 0.0905, 0.2163], ["H", "8f", 0.1387, 0.0932, 0.6809], ["B", "8f", 0.1545, 0.3445, 0.6815], ["N", "8f", 0.0696, 0.306, 0.7181], ["Se", "4e", 0, 0.5791, 0.25], ["Cl", "8f", 0.1031, 0.2958, 0.4673], ["Cl", "8f", 0.1548, 0.493, 0.194], ["Cl", "8f", 0.2033, 0.2123, 0.1496]], "relaxed_in": "r²SCAN+rVV10", "starting_structure": "a measured one from the Crystallography Open Database"}, "ground_state": {"method": "r²SCAN+rVV10", "program": "dft", "energy_above_hull_meV_per_atom": 192, "magnetic_order": "none"}, "notes_on_the_results": {"notes": ["By Löwdin's projections, Cl1's p orbital along the axis of Vzz holds 1.48 electrons, and the two across it 1.91 each on average; Cl2's p orbital along the axis of Vzz holds 1.50 electrons, and the two across it 1.89 each on average; Cl3's p orbital along the axis of Vzz holds 1.49 electrons, and the two across it 1.92 each on average. These counts move charge from anions to cations, so they compare only between sites with like neighbours, and to about 0.03 electron. In our tests such counts followed large changes of a gradient, but not always those of about 10%.", "Where the asymmetry is near 1, Vzz's sign and axis say little.", "The remaining notes are on the crystal's structure and ground state.", "In our tests on crystals of molecules, so narrow a gap in r²SCAN+rVV10 was typically 25 to 40% narrower than HSE06's, which may itself be too narrow."]}, "run_times": {"this_property": ["r²SCAN+rVV10 single point with electric field gradients (42 atoms, 60 k-points): 23 s on 16 vCPUs (Intel Xeon).", "r²SCAN+rVV10 single point (42 atoms, 60 k-points): 34 s on 16 vCPUs (Intel Xeon).", "Together these used 15 vCPU-minutes."]}}